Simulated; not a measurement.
{"film": "amorphous Sn–Zn oxide (Sn:Zn = 1:2)", "defect": "one added H", "series": "Added H atoms in amorphous Sn–Zn oxide (Sn:Zn = 1:2), from site to site", "method": "Plane-wave PAW DFT in our DFT code, at the one k-point (¼, ¼, ¼) and at the film's own fixed lattice. r²SCAN found the structures, with the middle of a smooth cutoff at 330 eV in the searches and then at 540 eV. HSE06, DD-PBE0 and HISS are single points at those structures, at 510 eV. DD-PBE0 has 1/ε∞ = 0.269 of exact exchange, by the film's calculated ε∞, and HISS is a double range-separated hybrid. An even number of electrons was relaxed without spin, and then tested for a lower magnetic state in r²SCAN, but in the hybrids only at saddles with a narrow gap. \"HSE06, relaxed\" is no single point, but has each structure converged again in HSE06. At each charge DFT relaxed starting structures about the site, and for a full shell that stayed there a learned potential proposed more. The lowest form at the site was taken, which needn't be the lowest in the cell. Where hops were searched, it then settled, step by step, into any lower minimum that it reaches with its electrons kept, either over less than 0.2 eV or, if that minimum is no hop away, by a way no higher than its lowest hop. Values are for the settled form unless they say otherwise. H was searched throughout one sphere, of radius 3.5 Å about an O, so its forms lie at different places. At +1 it's a hydroxyl. At −1 it was searched as H⁻ on metal, and separately as a hydroxyl beside two electrons that metals trap within 4.2 Å of the H, and a level takes the lower of those in each method unless it says otherwise. That second search mostly began by drawing two metals together as the O between them made way, or by making room for a lone pair on any Sn, Sb or Ge. It had no learned potential, hops or settling, so how fast its form arises is unknown, and charge 0 wasn't started from it. A formation energy has the Fermi level at the conduction edge, counts O from ½O₂ and H from ½H₂ at rest, and has Kumagai and Oba's correction for a charge's images. A level (q/q′) is the Fermi level at which those charges tie. Levels are counted from the same method's conduction edge in the perfect cell, with its atoms at rest, so a negative one is in the gap and a positive one in the band. That edge is at Γ, from a 2×2×2 mesh. Electrons that spread over more than a quarter of the atoms are the band's, and give no value. Atoms' shares and charges, lengths and harmonic wavenumbers are r²SCAN's. A free energy adds the ideal gas and three modes for each atom that comes or goes, and no other change in the film's vibrations or edges. To see whether the glass itself had relaxed, each full shell's form was undone, with any missing O put back in the best of up to 25 holes. A form one hop away wasn't, and may include such a gain. It's the end of one of the lowest few hops, and others may end lower. A metal counts as bonded to O and to H within 2.6 and 2.35 Å for Sn and 2.5 and 2.25 Å for Zn. A bond to O is broken or made if it passes that by 0.15 Å on both sides. Coordinates are in Å from the O, the vacant site, the H or the middle of two H.", "film's_making": "The film is modelled by 6 cubic and periodic cells of 154 atoms, with no surface and no hydrogen of their own. They're fully oxidised (Sn at +4, Zn at +2), so no cation dopes them, and they have no carriers. A learned potential cooled each from a melt, at 30 K/ps from 1,900 to 700 K, at no pressure. Its cations began mixed at random, and cells so small can't show whether they would separate. 1 more of this film's cells was dropped for beginning to crystallise. r²SCAN relaxed the cells to zero pressure, though a cube keeps a shear stress, mostly of 1 to 2 GPa, and aged them: it put a vacancy (neutral, and +2) or a proton at each O, or a hydride beside each metal atom, relaxed, undid that and relaxed again, and kept forms that were over 0.04 eV lower with no O–O or metal–metal bond. A wider search can still find lower ones. A sputtered or ALD film isn't made so, and its structure may differ.", "known_errors": "A random sample of defects was repeated, across some tens of amorphous oxides of In or Sn with various other cations. At the same structures, 34 r²SCAN levels differed in VASP by 0.03 eV, and 70 formation energies by 0.05 (root mean squares; 2 and 4% of the gap). From each method's conduction edge, 136 levels lay on average 0.53 eV higher in r²SCAN than in the RPA with G₀W₀'s edge, and 0.38 higher in HSE06 (20 and 14% of G₀W₀'s gap). DD-PBE0's and HISS's differed from the RPA's by 2 and 4% of it (root mean squares), though their gaps are 19 and 23% wider. None of those was a one-electron level, or that of a hydroxyl's own search. At 16 sites in ten oxides with other cations than In, Ga and Zn, about 50% more starts were added to r²SCAN's search for a hydroxyl at −1. Fourteen kept their energy within 0.05 eV. One came out 0.09 eV higher, and one 0.74 lower, which lowers its level by about a third of r²SCAN's gap. The following tests are of the same methods in amorphous In–Ga–Zn oxides. At 34 sites r²SCAN's search was repeated with twice the effort and another seed. Of their 60 forms, 49 kept their energy within 0.05 eV. Seven came out lower, by up to 0.4 eV (about 30% of r²SCAN's gap), and four higher, by up to 0.75. Forms in five compositions were relaxed again in cells eight times as large, in r²SCAN at the lower cutoff and with no new search. Some bare vacancies then gave their electrons to the band, and fell by 0.4 to 1.5 eV (30% of r²SCAN's gap or more), so the small cell can hold forms that a film wouldn't. They were all three neutral ones whose filled level lay within 0.3 eV of the conduction edge, three of 13 from there to 0.7, and seven of nine at +1 within 0.6, but none of 13 deeper forms. With electrons kept at the defect, 39 levels moved by 0.05 eV (root mean square; 4% of that gap), and 81 formation energies by 0.06, but 20 others, in which more than five atoms move over 0.5 Å, by 0.18 (15%). Those tests were made before the hydroxyl was searched at −1. With about twice the starts its energy stayed within 0.05 eV at 17 of 24 sites, fell at six, by up to 0.3 eV (about 25% of r²SCAN's gap), and rose at one, by 0.4. A site then also starts from the whole cell's other minima, which lowered about one in eight, by a median of 0.3 eV and up to 1.2. Others may be missed by as much. In cells eight times as large, 20 forms with two electrons trapped beside one H were relaxed again too. Five of the nine whose filled level lay over r²SCAN's conduction edge or within 0.3 eV of it gave them to the band, but none of 11 deeper ones. With their electrons kept, their levels moved by 0.05 eV (root mean square; 3% of r²SCAN's gap). With the hydroxyl, 13 r²SCAN levels differed in VASP by 0.02 eV (2% of the gap), and 11 lay on average 0.57 eV over the RPA's, HSE06's 0.36 over, DD-PBE0's 0.04 under and HISS's 0.06 over (19, 12, 1 and 2% of G₀W₀'s gap). The correction for images puts its whole charge at the H, which by a model of two point charges lowers its level by about 0.02 eV.", "lab_check": "Nothing that this method gives for defects in this film has been checked against measurements. Against six measured amorphous oxides with Sn or Mg, HSE06's gaps were on average 31% too narrow, and HISS's and DD-PBE0's 12 and 15% off (root mean squares). What follows is of the same method in oxides of In, Ga and Zn alone. We found no measured thermodynamic level or formation energy of this defect in an amorphous film, so those and their trends with composition are unchecked. r²SCAN and HSE06 make H a shallow donor in crystalline ZnO, In₂O₃ and β-Ga₂O₃, as H or muonium is observed to be, while DD-PBE0 and HISS put its (+1/−1) level 0.3 eV under β-Ga₂O₃'s conduction edge. In dense amorphous InGaZnO₄ each method makes the lowest H⁺ stabler than the lowest H⁻ up to the conduction edge, in all eight cells, and in HSE06 no neutral atom was stable at any of 58 sites, as measured carriers and muons imply. A hydroxyl beside two trapped electrons, which was searched after that check, is stabler than the cell's lowest H⁺ at the edge in one of them in DD-PBE0 and HISS, and in none in r²SCAN or HSE06. With no bar set, H⁻'s filled level there (at the 50 or so sites where it stood out from the valence band) was on average 27% shallower in HSE06 than a measured state that grows with H but may be OH's, and 3 to 6% deeper in HISS and DD-PBE0. Five of hydrogen's harmonic wavenumbers in crystalline ZnO and In₂O₃ were 5.3% from measured ones in r²SCAN (root mean square, with the stretches' anharmonicity taken out), which just misses our bar of 5%. HSE06's gap of amorphous InGaZnO₄ is 21% under measured ones, and DD-PBE0's and HISS's are 8 to 9% over.", "cell": {"atoms": "Sn22 Zn44 O88", "side_Å": 12.32, "film's_density_g/cm³": 5.98}, "site": "cell 4, site 106, an O that was chosen at random, apart from its cell's others", "cell's_gap_eV": {"r²SCAN": 1.11, "HSE06": 2.22, "DD-PBE0": 3.1, "HISS": 3.15, "HSE06, relaxed": 2.28}, "calculated_static_permittivity_in_the_correction": 14.5, "charges": [{"charge": "+1", "starting_structures": "55, of which 12 went to another place or bonding", "hydrogen_is": "a hydroxyl", "hydrogen": [{"nearest_O_Å": 0.978, "next_O_Å": 2.01, "between_those_O_Å": 2.94, "nearest_O's_metals": "Zn at 1.94 Å (4 O), Sn at 2.12 Å (6 O)", "Bader_charge_e": 0.6}], "from_the_chosen_site_Å": 1.06, "film's_change": {"furthest_move": "Zn by 1.35 Å", "move_over_0.5_Å": "4 Zn", "bonds_broken": "6 Zn–O", "bonds_made": "5 Zn–O"}, "atoms_within_3.5_Å_xyz": "H 0.00 0.00 0.00; O -0.96 0.10 0.19; O 1.93 -0.42 0.34; Zn -1.93 -1.57 -0.07; Zn -0.13 1.72 1.96; O -0.41 2.62 0.15; Zn 2.24 0.04 -1.52; Sn -1.97 1.72 -0.73; O -0.94 -2.02 -1.72; Zn 1.57 -2.38 0.43; O -1.22 1.23 -2.64; Zn 1.57 2.81 -0.19; O 1.82 2.06 1.78; O -1.39 0.62 3.00; O 2.02 1.97 -1.84; O 1.01 -0.52 -3.17; O -2.08 -2.04 1.87", "H's_wavenumbers_cm⁻¹": [3487, 974, 686], "formation_energy_eV": {"r²SCAN": -0.96, "HSE06": -0.79, "DD-PBE0": -0.42, "HISS": -0.42, "HSE06, relaxed": -0.74}, "of_which_the_images'_correction_in_r²SCAN_eV": 0.1}, {"charge": "0", "searched_without": "any start from the hydroxyl beside trapped electrons, which with one electron may be a form too, and the lowest", "starting_structures": "2, of which 1 trapped their charge elsewhere in the film and 1 gave electrons to the conduction band", "no_form": "r²SCAN found none here, and the hybrids weren't tried."}, {"charge": "−1", "searched_as": "H⁻ on metal", "starting_structures": "45, of which 3 went to another place or bonding and 8 gave electrons to the conduction band", "hydrogen_is": "H on metal", "hydrogen": [{"nearest_O_Å": 2.462, "its_metals": "Sn at 1.80 Å (5 O), Zn at 2.20 Å (4 O)", "Bader_charge_e": -0.43}], "from_the_chosen_site_Å": 2.76, "film's_change": {"furthest_move": "O by 1.31 Å", "move_over_0.5_Å": "1 O", "bonds_broken": "2 Zn–O", "bonds_made": "1 Sn–O and 1 Zn–O"}, "atoms_within_3.5_Å_xyz": "H 0.00 0.00 0.00; Sn -1.18 -0.30 1.33; Zn 1.13 -0.95 -1.63; O 1.56 1.00 -1.62; Zn 1.78 -1.33 1.09; Zn -0.03 2.29 -1.06; O 2.09 0.61 1.37; O 0.06 -2.25 1.31; O -2.39 -1.06 -0.12; O -1.56 1.42 -1.80; O -2.13 1.55 1.34; O -0.20 0.32 2.97; Zn -2.28 -0.31 -1.94; Zn -1.41 -2.82 -0.18; O -0.32 -2.60 -1.82; O 2.53 -1.90 -0.60; Sn 2.82 1.77 -0.11; O 1.30 3.17 0.03", "H's_wavenumbers_cm⁻¹": [1564, 765, 610], "highest_filled_Kohn–Sham_level_with_over_8%_on_H,_where_near_or_over_the_valence_edge_eV": {"HSE06": -2.0, "DD-PBE0": -2.86, "HISS": -2.84, "HSE06, relaxed": -2.04}, "formation_energy_eV": {"r²SCAN": 0.96, "HSE06": 0.85, "DD-PBE0": 0.47, "HISS": 0.47, "HSE06, relaxed": 0.81}, "of_which_the_images'_correction_in_r²SCAN_eV": 0.1, "to_add_for_a_free_energy_eV": {"for its H, against 0.05 bar of H₂": {"100 °C": 0.3, "250 °C": 0.42}}}, {"charge": "−1", "searched_as": "a hydroxyl beside two trapped electrons", "starting_structures": "118, of which 72 gave electrons to the conduction band, 5 went to another place or bonding and 2 trapped their charge elsewhere in the film", "hydrogen_is": "a hydroxyl", "hydrogen": [{"nearest_O_Å": 0.984, "next_O_Å": 1.75, "between_those_O_Å": 2.69, "nearest_O's_metals": "Sn at 2.01 Å (5 O), Zn at 2.01 Å (5 O)", "Bader_charge_e": 0.63}], "trapped_electrons": {"of_the_highest_filled_level": "Sn with 3 O has 32% (and gains 1.02 e)"}, "from_the_chosen_site_Å": 3.32, "film's_change": {"furthest_move": "O by 1.52 Å", "move_over_0.5_Å": "7 O and 1 Zn", "bonds_broken": "3 Sn–O and 5 Zn–O", "bonds_made": "1 Sn–O and 2 Zn–O"}, "atoms_within_3.5_Å_xyz": "H 0.00 0.00 0.00; O -0.21 -0.67 -0.69; O -0.24 1.02 1.40; Zn 0.48 0.06 -2.43; Sn -0.63 -2.42 0.21; O 1.90 1.03 -1.35; Zn -0.53 -0.41 2.60; O 0.37 -1.91 1.88; Zn 1.59 1.24 2.11; O 2.58 -1.53 0.10; O -0.18 3.04 -0.51; Sn -1.33 2.69 1.14; Sn -3.24 0.08 -0.49", "H's_wavenumbers_cm⁻¹": [3338, 1191, 637], "trapped_electrons'_Kohn–Sham_level_eV": {"r²SCAN": -0.18, "HSE06": -0.78, "DD-PBE0": -1.58, "HISS": -1.3, "HSE06, relaxed": -0.96}, "formation_energy_eV": {"r²SCAN": 0.62, "HSE06": 0.42, "DD-PBE0": 0.04, "HISS": 0.07, "HSE06, relaxed": 0.36}, "of_which_the_images'_correction_in_r²SCAN_eV": 0.08, "relaxed_at_+1,_in_r²SCAN_at_the_lower_cutoff": {"over_the_form_given_at_+1_eV": 0.21, "film's_furthest_atom_from_its_first_place_Å": 0.74}}], "level_(+1/−1)_from_the_conduction_edge_eV": {"r²SCAN": 0.79, "HSE06": 0.6, "DD-PBE0": 0.23, "HISS": 0.25, "HSE06, relaxed": 0.55}, "that_level_with_each_form_at_−1_eV": {"searched as H⁻ on metal": {"r²SCAN": 0.96, "HSE06": 0.82, "DD-PBE0": 0.44, "HISS": 0.44, "HSE06, relaxed": 0.78}, "searched as a hydroxyl beside two trapped electrons": {"r²SCAN": 0.79, "HSE06": 0.6, "DD-PBE0": 0.23, "HISS": 0.25, "HSE06, relaxed": 0.55}}, "stable_charge_at_the_conduction_edge,_before_any_hop": {"r²SCAN": "+1", "HSE06": "+1", "DD-PBE0": "+1", "HISS": "+1", "HSE06, relaxed": "+1"}, "those_methods_agree_on_it": true, "repeats": [{"method": "Exact exchange with RPA correlation in our DFT code, on r²SCAN's orbitals, with a screening cutoff of 200 eV and at the same k-point and structures. The program warns of so coarse a mesh, but in one InGaZnO₄ cell a 2×2×2 one moved a level and two barriers by under 0.01 eV (about 1% of a barrier). The gap and the edge are G₀W₀'s, on r²SCAN, with a 2×2×2 mesh and a screening cutoff of 100 eV, and the images' correction is r²SCAN's.", "cell's_gap_eV": 2.59, "level_(+1/−1)_with_the_first_form_at_−1,_from_the_conduction_edge_eV": 0.38}], "notes": ["At charge +1, the film doesn't go back once the defect is undone, but in r²SCAN stays 0.18 eV over where it began.", "In the second form at −1, in r²SCAN, the highest filled level lies over the conduction edge or within 0.3 eV of it, so in a larger cell the band may take its electrons."], "note_on_the_runs": "A run of rough relaxations has up to four, with the time of all and the steps of the longest.", "run_times": ["rough r²SCAN relaxations of a search, in our DFT code, 64 runs (154 to 155 atoms): 120 to 2,294 s each on 4 vCPUs (AMD EPYC, Intel Xeon).", "relaxations with a learned potential, and not DFT, 2 runs (155 atoms): 6 to 7 s each on one shared H100.", "r²SCAN relaxation and single point, in our DFT code, 6 runs (154 to 155 atoms): 128 to 603 s each on 8 vCPUs (AMD EPYC, Intel Xeon).", "single points in HSE06, DD-PBE0, HISS, with the search for lower states, in our DFT code, 4 runs (154 to 155 atoms): 38 to 59 s each on one H100.", "HSE06 relaxation and single point, in our DFT code, 4 runs (154 to 155 atoms): 19 to 24 s each on one H100.", "r²SCAN force constants by finite differences, in our DFT code, 3 runs (155 atoms): 169 to 867 s each on 8 vCPUs (AMD EPYC, Intel Xeon).", "the molecule H₂ in each method, in our DFT code (2 atoms): 237 s on 8 vCPUs (Intel Xeon).", "single point with r²SCAN, then GW, in our DFT code (154 atoms): 39 s on one H100.", "single point with r²SCAN, then the RPA, in our DFT code, 2 runs (155 atoms): 77 to 78 s each on one H100.", "single points in r²SCAN, HSE06, DD-PBE0, HISS, with the search for lower states, in our DFT code (154 atoms): 104 s on one H100.", "single points in HSE06, with the search for lower states, in our DFT code (154 atoms): 38 s on one H100."]}